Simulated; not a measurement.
{"formula": "Ti2Ta6V", "space_group": "C2/m", "property": "Bader charges", "method": {"name": "r²SCAN, with Bader's analysis of the density", "program": "our DFT code", "known_error": "In our tests on over 100 crystals, our DFT code's and VASP's mean charges of an element differed by 0.01 e in the median, and by about 0.3 e at most, in perchlorates, where our DFT code's match a calculation with all the electrons."}, "notes": ["Sites are numbered by element in the order of the structure's list, and are given only where an element's atoms differ by 0.05 e or more.", "A Bader charge is not an oxidation state: in a salt it's usually smaller, and in an alloy it also counts how the atoms share the space.", "Our own script averages the atoms' charges, and gives any maximum of the density on a bond between two like atoms of a non-metal or metalloid to those atoms.", "Electrons between the atoms, as in an electride, count as an atom's unless the density has a maximum there.", "The values leave out spin–orbit coupling.", "The remaining notes are on the crystal's structure and ground state.", "r²SCAN can give a metal moments that are too large, or that the real one lacks, and can choose the wrong order."], "structure": {"cell": {"a": 13.388, "b": 4.62, "c": 5.454, "beta": 111.14}, "sites": [["Ti", "4i", 0.2174, 0, 0.1046], ["Ta", "4i", 0.111, 0, 0.5475], ["Ta", "4i", 0.333, 0, 0.6705], ["Ta", "4i", 0.4445, 0, 0.2185], ["V", "2a", 0, 0, 0]], "relaxed_in": "r²SCAN", "starting_structure": "a calculated one from the Alexandria database"}, "values": {"mean_charges_e": {"Ti": 1.01, "Ta": -0.39, "V": 0.32}, "charges_of_unlike_sites_e": {"Ta1": -0.42, "Ta2": -0.46, "Ta3": -0.28}, "mean_basin_volumes_Å3": {"Ti": 11.6, "Ta": 20.1, "V": 13.6}}, "ground_state": {"method": "r²SCAN", "program": "our DFT code", "energy_above_hull_meV_per_atom": 79, "magnetic_order": "antiferromagnetic"}, "run_times": {"this_property": ["Our DFT code, r²SCAN single point with Bader charges (18 atoms, 288 k-points, spin-polarised): 1.7 min on 16 vCPUs (AMD EPYC)."]}}